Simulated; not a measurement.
{"formula": "Nb2RuSi2", "space_group": "P4/mbm", "property": "relaxed structure and formation energy", "method": {"name": "r²SCAN", "program": "dft", "known_error": "On alloys and other crystals with few anions or none in our tests, it missed measured formation enthalpies by 0.05 eV per atom and volumes by 1.5% on average. Its competing phases and elements may have used any of our builds. Put on one zero, their energies agreed within 0.13 meV per atom in nine of ten, but about one magnetic run in fifty ended in another state."}, "notes": ["A learned potential took the relaxation's first steps, and DFT finished it. No distortion of lower symmetry was looked for, except any that an order of spins or orbitals brings, so the crystal may be unstable against one.", "The hull is built from a list of measured and predicted phases of these elements, in the same method. Most of those were relaxed by a learned potential and then loosely by DFT, which in a few left the potential's cell as it was.", "In our tests the cohesive energies of 22 transition metals missed by 0.4 eV per atom on average, and a compound carries its elements' errors in proportion.", "The states at the Fermi level are averaged over about 0.1 eV.", "The formation energy is relative to bcc Nb, hcp Ru and diamond Si.", "Our list of phases has no other structure of this formula, so none was compared."], "values": {"formation_energy_eV_per_atom": -0.66, "energy_above_hull_meV_per_atom": 56, "cohesive_energy_eV_per_atom": 6.36, "band_gap_eV": 0.0, "states_at_fermi_level_per_eV_per_atom": 0.18, "unenhanced_sommerfeld_coefficient_mJ_per_K2_per_mol_of_atoms": 0.43, "density_g_per_cm3": 7.53, "volume_Å3_per_atom": 15.13, "magnetic_order": "none", "dimensions_of_bonding": 3, "is_polar": false, "nearest_neighbours_Å": {"Ru–Si": 2.36, "Nb–Si": 2.68}, "neighbours": {"Nb": "6 Si (2 at 2.68 and 4 at 2.74 Å), 5 Nb (1 at 2.75 and 4 at 3.24 Å) and 4 Ru at 3.07 Å", "Ru": "4 Si at 2.36 Å and 8 Nb at 3.07 Å [cuboctahedron]", "Si": "2 Ru at 2.36 Å, 1 Si at 2.39 Å and 6 Nb (2 at 2.68 and 4 at 2.74 Å)"}, "lowest_mixture_of_other_formulas": [{"formula": "Nb5Si3", "space_group": "I4/mcm", "share_of_atoms": 0.533, "formation_energy_eV_per_atom": -0.738, "structure_is_from": "the Materials Project"}, {"formula": "RuSi", "space_group": "P2_13", "share_of_atoms": 0.267, "formation_energy_eV_per_atom": -0.66, "structure_is_from": "the Materials Project"}, {"formula": "NbRuSi", "space_group": "Pnma", "share_of_atoms": 0.2, "formation_energy_eV_per_atom": -0.732, "structure_is_by_analogy": true}], "energy_above_that_mixture_meV_per_atom": 56}, "structure": {"cell": {"a": 6.09, "c": 4.079}, "sites": [["Nb", "4g", 0.1598, 0.6598, 0], ["Ru", "2b", 0, 0, 0.5], ["Si", "4h", 0.3611, 0.8611, 0.5]], "relaxed_in": "r²SCAN", "before_relaxation": {"source": "a calculated one from the Alexandria database", "space_group": "P4/mbm", "cell": {"a": 6.125, "c": 4.096}, "sites": [["Nb", "4g", 0.1601, 0.6601, 0], ["Ru", "2b", 0, 0, 0.5], ["Si", "4h", 0.361, 0.861, 0.5]]}}, "notes_on_the_results": {"notes": ["No lower state came from starting with parallel spins.", "It has no gap, as the valence and conduction bands overlap, by at least 0.22 eV."]}, "run_times": {"relaxation_and_ground_state": ["The learned potential PET-MAD, first guess at the structure, which DFT may not use (10 atoms): 14 s on 4 vCPUs (AMD EPYC).", "r²SCAN single point, 5 runs (10 atoms): from 6 s (192 k-points, light settings) to 13 s (588 k-points) on 4 vCPUs (AMD EPYC), summing to 47 s.", "r²SCAN relaxation (10 atoms, 250 k-points, 8 steps): 15 s on 4 vCPUs (AMD EPYC).", "r²SCAN single point with band energies, 2 runs (10 atoms, 300 k-points): 7 s (bands at 163 k-points) and 9 s (bands at 457 k-points) on 16 vCPUs (AMD EPYC).", "r²SCAN single point with band energies, 2 runs (10 atoms, 300 k-points): 9 s (bands at 7 k-points) and 10 s (bands at 20 k-points) on 4 vCPUs (AMD EPYC).", "Together these used 11 vCPU-minutes."]}}